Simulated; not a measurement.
{"formula": "Mg4CdSe5", "space_group": "P3m1", "property": "point defect", "of": {"defect": "Mg vacancy", "site": ["Mg", "1b", "1/3", "2/3", 0.4938]}, "method": {"name": "r²SCAN+rVV10 supercell at one k-point, searched from several starting structures in PBEsol, corrected for its size, and set against HSE06's band edges", "program": "VASP 6.6.1, with our DFT code for the band edges and the permittivity, and pydefect 0.10.1 for the correction", "known_error": "This sort of defect wasn't checked systematically, but donors' levels deeper than 0.1 eV were 0.4 eV from measured ones on average, and anion vacancies' 0.6 eV; formation energies were 0.5 eV off for Schottky and Frenkel pairs, nearly all in halides, and a like calculation of neutral oxygen vacancies was 0.8 eV off."}, "notes": ["Only the nearest neighbours are listed, so longer bonds may be left out.", "The remaining notes are on the crystal's structure and ground state.", "The gap in r²SCAN+rVV10 is typically 20 to 30% too narrow, by our tests."], "caution": "Some of these results are doubtful; see the notes after them.", "values": {"stable_charges": null, "transition_levels": null, "formation_energy_with_fermi_level_at_valence_band_top_eV": null, "formation_energy_with_fermi_level_in_mid_gap_eV": null}, "structure": {"cell": {"a": 4.232, "c": 34.205}, "sites": [["Mg", "1a", 0, 0, 0], ["Mg", "1a", 0, 0, 0.1974], ["Mg", "1a", 0, 0, 0.395], ["Mg", "1a", 0, 0, 0.5926], ["Mg", "1a", 0, 0, 0.7964], ["Mg", "1b", "1/3", "2/3", 0.0986], ["Mg", "1b", "1/3", "2/3", 0.2962], ["Mg", "1b", "1/3", "2/3", 0.4938], ["Cd", "1b", "1/3", "2/3", 0.6932], ["Cd", "1b", "1/3", "2/3", 0.8968], ["Se", "1a", 0, 0, 0.1222], ["Se", "1a", 0, 0, 0.3198], ["Se", "1a", 0, 0, 0.5174], ["Se", "1a", 0, 0, 0.7212], ["Se", "1a", 0, 0, 0.9248], ["Se", "1b", "1/3", "2/3", 0.0234], ["Se", "1b", "1/3", "2/3", 0.221], ["Se", "1b", "1/3", "2/3", 0.4186], ["Se", "1b", "1/3", "2/3", 0.6158], ["Se", "1b", "1/3", "2/3", 0.8194]], "relaxed_in": "r²SCAN+rVV10", "starting_structure": "a calculated one from the Alexandria database"}, "ground_state": {"method": "r²SCAN+rVV10", "program": "our DFT code", "energy_above_hull_meV_per_atom": 17, "magnetic_order": "none"}, "notes_on_the_results": {"notes": ["Charges from +4 to −2 were calculated, in a supercell of 80 atoms whose images lie 8.5 Å apart. There, at one mean-value k-point, away from Γ, VASP relaxed 34 defect structures with PBEsol, and then, with r²SCAN+rVV10, the best at each charge that the defect held. A relaxation stops, often at its first step in the second functional, once it is predicted to gain under 4 meV more in the first or 8 meV in the second, and that gain is counted. One that runs out of steps may have up to 50 meV left. The size correction (after Kumagai and Oba) uses a static permittivity taken as 7.0 to 7.5 by axis. In our DFT code's perturbation theory with r²SCAN a polar vibration is too near zero in frequency to fix the permittivity, and that vibration is taken as real and very soft. Of three sites it is on the one that is lowest at a charge of −2, by 0.11 and 0.24 eV in PBEsol. Its other charges were started only there, and on another site its levels may differ. Of the eight sites that Mg has, only three were calculated.", "The band edges are HSE06's, by our DFT code, 2.6 eV apart. Aligned by the mean electrostatic potential, HSE06's valence-band top lies 0.32 eV below r²SCAN+rVV10's, and its conduction-band bottom 0.15 eV above r²SCAN+rVV10's, whose gap is 2.15 eV with the supercell's settings. Unless it is said below, a deep level stays put while those edges move, so its depth changes by that edge's shift.", "The defect's levels aren't settled, since at a charge of +4 the whole cell rearranged. Started from the same rearrangement, the perfect supercell gains nothing that matters in PBEsol, so the rearrangement is the defect's own, and reaches too far for this cell.", "The study goes on without counting those runs of the defect, so none of the numbers below is settled. That leaves no calculated state at a charge of +4, though one there may be stable. It may lie far lower, so any formation energy below may be far too high, and any charge beyond those that were calculated is a guess. As the Fermi level rises through the gap, the defect's charge goes from +2 to 0, then −2. (+2/0) lies 0.42 eV above the valence-band top and 2.20 eV below the conduction-band bottom. It takes more than one electron at once, but there the charge +1 lies 0.07 eV higher, so near that a negative U isn't shown. (0/−2) lies 0.98 eV above the valence-band top and 1.64 eV below the conduction-band bottom. It takes more than one electron at once (negative U), and there the charge −1 lies 0.13 eV higher.", "At a charge of −2, its 4 nearest Se (at first 2.57 Å away) move by up to 0.6 Å outwards and 0.1 Å inwards. At a charge of 0, one Se atom nearby moves 1.1 Å away from the site, and then has 1 Se at 2.43 Å and 3 Mg at 2.60 to 2.75 Å, while 2 other Se atoms move 0.6 to 0.9 Å. At a charge of +2, one Mg atom nearby moves 1.5 Å away from the site, and then has 4 Se at 2.53 to 2.71 Å, and 4 atoms have between them formed 2 Se–Se bonds of 2.42 Å.", "Formation energy, not settled: 1.30 eV with the Fermi level in mid-gap (1.12 eV at the valence-band top and −1.32 eV at the conduction-band bottom), under the conditions of growth that favour the defect most, with a chemical potential, counted from the element at 0 K, of −2.88 eV for Mg, in equilibrium with solid MgSe from the Materials Project and solid MgSe₂ from the Materials Project. Under the conditions that favour it least, it costs 1.39 eV more. Where the energy is below zero, the defect would form until it had moved the Fermi level. These energies put the crystal 17 meV per atom above its competing phases of other formulas, which is within the functional's error, so it is taken as level with them, which narrows the chemical potentials' range or fixes them.", "At a charge of 0 the defect can capture an electron from the conduction-band bottom, which frees 1.51 eV. Its luminescence isn't settled, since its levels aren't, so these numbers are only for information. The atoms then move, by 21.7 amu^½ Å in mass-weighted distance, and give 1.34 eV to phonons, so the emission peaks at 0.16 eV. By the forces that set off that motion, the phonons' mean energy is 23 meV, and so the Huang–Rhys factor is 60. That makes the band 0.41 eV wide at half its height in the cold, and 0.64 eV at 300 K. The two states' parabolas cross 0.00 eV up, which is the classical barrier to capture without light. Any error in HSE06's gap passes into these energies. This capture is at the level (0/−1), 1.11 eV above the valence-band top and 1.51 eV below the conduction-band bottom. That isn't among the levels above, since the state at a charge of −1 misses being stable by 0.13 eV where it comes nearest. In that state, with one unpaired electron and 96% of the atoms' spin on two Se, its 4 nearest Se (at first 2.57 Å away) move by up to 0.6 Å outwards and 0.4 Å inwards.", "At a charge of +4 and +2 at least one starting structure didn't settle, or rearranged the whole cell, and is left out. At a charge of 0 or above, the vacancy's holes can bond the anions around it in many ways. So further starting structures brought those anions together, or moved one towards the empty site. The most promising new structures, if any, were also relaxed in r²SCAN+rVV10, and count where it finds them clearly lower. A still lower one isn't ruled out."]}, "run_times": {"this_property": ["Our DFT code, r²SCAN single point (20 atoms, 36 k-points): 20 s on 4 vCPUs (AMD EPYC).", "Our DFT code, r²SCAN single point (20 atoms, 144 k-points): 17 s on 16 vCPUs (AMD EPYC).", "Our DFT code, r²SCAN single point with band energies (20 atoms, 36 k-points, bands at 26 k-points): 16 s on 16 vCPUs (AMD EPYC).", "Our DFT code, r²SCAN single point with band energies, 2 runs (20 atoms): 25 s (36 k-points, bands at 6 k-points) and 30 s (49 k-points, bands at 4 k-points) on 4 vCPUs (AMD EPYC).", "Our DFT code, HSE06 single point (20 atoms, 36 k-points): 2.2 min on 16 vCPUs (AMD EPYC).", "Our DFT code, r²SCAN DFPT Γ-point phonons, permittivity and Born charges with their ground state (20 atoms, 49 k-points, further k-points of its own for the field's response): 6.4 min on 16 vCPUs (AMD EPYC).", "pydefect, finite-size charge corrections, 34 runs: 2 to 5 s each on 4 vCPUs, summing to 93 s.", "Its runs, timed or not, include those on the perfect crystal, and any on an element, but not those behind its hull of competing phases."]}}